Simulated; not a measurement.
{"formula": "Ag2Sb2S5", "space_group": "P-1", "property": "electric field gradients and quadrupole couplings", "method": {"name": "r²SCAN", "program": "dft", "known_error": "In our tests on 74 crystals, 83 quadrupole couplings of various elements lay typically 10% from the measured ones, and within 25% four times in five, though small ones can be far off."}, "notes": ["The gradients are for atoms at rest. Vzz is the tensor's principal value of largest size. A coupling is the size of eQVzz/h, for the isotope's tabulated quadrupole moment Q (Stone, IAEA, INDC(NDS)-0833, 2021). A site's number counts its element's sites in the structure's order.", "Spin–orbit coupling is left out, which can move the gradients at and beside Sb. In our tests it moved some heavy elements' by next to nothing, and Bi's in Bi₂Se₃ by over half.", "The remaining notes are on the crystal's structure and ground state.", "r²SCAN puts Cu's and Ag's filled d levels too high, so such a compound's gap is typically 0.6 to 1.1 eV too narrow, and can close."], "values": {"sites": {"Ag": {"Vzz_1e21_V_per_m2": -6.62, "asymmetry": 0.33}, "Sb": {"Vzz_1e21_V_per_m2": -18.2, "asymmetry": 0.2, "Vzz_axis": "at 27° to its shortest bond (to S)", "isotope": "121Sb", "quadrupole_coupling_size_MHz": 238, "highest_NQR_line_MHz": 71.0}, "S1": {"Vzz_1e21_V_per_m2": -6.57, "asymmetry": 0.66, "isotope": "33S", "quadrupole_coupling_size_MHz": 11.0, "highest_NQR_line_MHz": 5.89}, "S2": {"Vzz_1e21_V_per_m2": -9.9, "asymmetry": 0.51, "isotope": "33S", "quadrupole_coupling_size_MHz": 16.6, "highest_NQR_line_MHz": 8.65}, "S3": {"Vzz_1e21_V_per_m2": 21.2, "asymmetry": 0.75, "isotope": "33S", "quadrupole_coupling_size_MHz": 35.6, "highest_NQR_line_MHz": 19.4}}}, "structure": {"cell": {"a": 4.343, "b": 7.182, "c": 8.009, "alpha": 107.71, "beta": 100.53, "gamma": 104.02}, "sites": [["Ag", "2i", 0.48, 0.062, 0.8281], ["Sb", "2i", 0.167, 0.3876, 0.2743], ["S", "1a", 0, 0, 0], ["S", "2i", 0.4615, 0.7437, 0.5547], ["S", "2i", 0.4261, 0.4119, 0.8597]], "relaxed_in": "r²SCAN", "starting_structure": "a calculated one from the Alexandria database"}, "ground_state": {"method": "r²SCAN", "program": "dft", "energy_above_hull_meV_per_atom": 100, "magnetic_order": "none"}, "notes_on_the_results": {"notes": ["By Löwdin's projections, Sb's p orbital along the axis of Vzz holds 0.88 electrons, and the two across it 0.75 each on average. These counts move charge from anions to cations, so they compare only between sites with like neighbours, and to about 0.03 electron. In our tests an imbalance of under 0.2 electron followed the gradient poorly."]}, "run_times": {"this_property": ["r²SCAN single point with electric field gradients (9 atoms, 200 k-points): 8 s on 16 vCPUs (AMD EPYC).", "r²SCAN single point (9 atoms, 200 k-points): 12 s on 16 vCPUs (AMD EPYC).", "Together these used 5.3 vCPU-minutes."]}}